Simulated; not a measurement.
{"material": "amorphous SiO₂/largely crystalline HfO₂ with an oxide layer of 50% Mg and 50% U", "family": "dipole layers between amorphous silica and largely crystalline hafnia", "design": {"dopant": "U", "codopant": "Mg", "share": 50}, "added_cations_1e14_per_cm2": {"Mg": 3.63, "U": 3.63}, "method": "Learned potentials made this structure. NEP89 quenched the two films, and PET-MAD relaxed them, and then, with every mass set to 25 u, melted the middle of the stack at 5000 K, held it at 3200 K for 4.5 ps, cooled it to 1400 K in 9 ps and then to 100 K, and relaxed it. r²SCAN at 500 eV (PAW, Γ point, dipole correction) then relaxed it for up to 12 steps, towards 0.12 eV/Å. Atoms tagged 0 stayed where the potentials put them, and those tagged 2 moved as one body. The undoped stacks' and crystalline oxides' values were calculated beforehand in the DFT code, with the same PAW files. A threshold shift is the vacuum step of a blank, which is the same stack with a layer of HfO₂, less this stack's.", "check_against_measurements": "This method missed its check: for six elements, differences between mean shifts were 0.32 V off, where 0.25 was allowed and predicting no change gives 0.44. That supports a large change's direction, and not its size. The other quantities are unchecked. No measured shift was compared for U.", "limits": "There is no silicon channel, gate metal or fixed charge, and the layer was put at the interface by hand. The potentials have no explicit long-range electrostatics. PET-MAD's energies favour large dipoles more than r²SCAN's do, so it probably exaggerates differences between layers. The slab's free faces can set its gap. The melt's height is fixed by an assumed volume for each oxide, which the added thickness mostly repeats.", "note": "This is one small glass. Its step scatters from glass to glass by 0.6 to 1.2 V, depending on the layer, so only the mean of many is a prediction. A state's shares are as the DFT code divides it among the atoms, and another division would give other shares.", "zero_of_the_shifts": "The blank only adds HfO₂ to HfO₂, which should shift nothing, yet its vacuum step lies 0.26 ± 0.05 V from that of the stack with no layer, for an unknown cause. So the zero of these shifts is unsure by about that much, and those from the blank were mostly more negative than the measured ones.", "threshold_shift_of_all_cells_V": {"mean": -0.366, "standard_error": 0.068, "cells": 126, "mean_from_the_stack_with_no_layer": -0.092}, "r2SCAN": {"vacuum_step_hafnia_less_silica_eV": -1.007, "slab_gap_eV": 1.283, "highest_filled_state_shares": {"O": 0.93, "Si": 0.04, "Hf": 0.0, "U": 0.02, "Mg": 0.01}, "lowest_empty_state_shares": {"O": 0.09, "Si": 0.0, "Hf": 0.0, "U": 0.9, "Mg": 0.0}, "threshold_shift_V": -0.421, "largest_force_left_eV_per_angstrom": 0.393, "dopants": {"Mg": {"effective_coordination_number": 3.97, "oxygen_bond_angstrom": 2.001, "share_of_its_oxygens_on_Si": 0.38, "share_of_its_oxygens_on_Hf": 0.75}, "U": {"effective_coordination_number": 4.99, "oxygen_bond_angstrom": 2.037, "share_of_its_oxygens_on_Si": 0.35, "share_of_its_oxygens_on_Hf": 0.6}}, "Si_O_Si_bridges": 39, "oxygens_on_one_Si": 18, "O_O_bonds": 0}, "structure_from_the_learned_potentials": {"cell_angstrom": [10.5, 10.5, 29.0], "elements": "O Si Si Si O O O Si O O O Si Si O Si O Si Si Si O Si O O Si O O O Si Si O O O O O Si O O Si O O Si O O O O Si O O Si O O O O Si O Si O O O Si Si O O Si O O O O O O O O O O O O O O O Hf O O O Hf O O O Hf O O Hf O Hf O O O O Hf O O O Hf O O Hf O O Hf Hf Hf O O O Hf O Hf O O O O O Hf Hf Hf Hf O O O Hf Hf O O Hf O O O Hf Hf Hf O Hf O O O U O O O O O O O O Mg Mg O O U Mg O O Mg O O U U O O", "tags": "001111000001101110010001101001100011101001111100110101001111100011011110122121111112121212212111211222211221211221212212121221111222122211212221111111111111111111111111", "positions_angstrom": [[3.377, 3.662, 5.796], [4.443, 4.417, 6.779], [7.189, 6.653, 8.966], [2.148, 9.654, 12.89], [6.608, 5.984, 10.33], [9.838, 7.428, 11.92], [4.053, 10.207, 8.244], [3.452, 9.07, 7.241], [10.32, 10.194, 5.609], [0.429, 7.787, 6.892], [9.6, 4.135, 7.107], [5.535, 9.435, 15.326], [5.316, 0.183, 9.139], [0.727, 4.237, 5.152], [4.765, 2.928, 9.35], [0.999, 10.096, 13.978], [3.476, 7.52, 19.745], [1.226, 7.245, 8.241], [0.24, 4.218, 8.226], [1.915, 6.878, 20.179], [5.361, 7.169, 6.724], [0.87, 9.965, 8.064], [9.397, 2.346, 5.118], [0.712, 7.567, 11.186], [0.82, 1.436, 9.792], [4.699, 8.564, 6.337], [7.648, 9.516, 11.58], [9.644, 3.925, 5.52], [10.428, 0.563, 8.739], [6.125, 8.144, 14.57], [9.195, 10.352, 9.516], [4.219, 6.012, 6.657], [7.773, 5.666, 7.751], [6.551, 6.678, 5.732], [0.55, 2.747, 10.73], [5.533, 1.704, 8.616], [10.254, 3.74, 9.689], [0.819, 9.331, 6.564], [4.91, 1.916, 12.642], [2.749, 7.837, 8.079], [1.814, 3.294, 5.998], [8.186, 7.839, 9.454], [0.981, 7.315, 14.354], [3.245, 8.684, 13.601], [8.233, 1.277, 13.693], [2.58, 5.01, 11.838], [6.019, 4.172, 6.387], [0.948, 5.666, 8.337], [7.963, 9.383, 9.971], [6.7, 9.896, 9.06], [9.992, 1.498, 7.486], [3.549, 6.556, 18.349], [1.41, 1.772, 5.588], [3.983, 1.24, 11.513], [2.364, 9.515, 6.113], [7.235, 5.285, 6.242], [1.734, 6.3, 11.388], [1.74, 3.651, 11.39], [0.573, 7.791, 9.59], [9.496, 2.244, 13.383], [5.711, 4.911, 11.184], [4.112, 3.984, 8.304], [5.928, 7.349, 8.252], [10.37, 1.303, 5.904], [5.74, 0.244, 14.384], [3.506, 4.047, 18.318], [1.483, 3.366, 7.596], [1.506, 8.916, 11.638], [6.67, 9.617, 16.54], [5.906, 3.552, 10.308], [3.612, 2.246, 10.289], [8.346, 4.826, 5.125], [8.246, 3.226, 16.075], [3.44, 5.405, 22.064], [10.439, 0.154, 22.061], [8.812, 1.292, 20.191], [6.939, 7.932, 21.874], [5.007, 7.003, 20.261], [8.005, 6.517, 14.053], [7.408, 7.466, 16.034], [5.207, 1.827, 20.156], [1.687, 1.458, 20.271], [4.081, 5.133, 11.163], [10.44, 3.931, 23.45], [3.35, 9.045, 19.173], [8.688, 2.637, 23.821], [8.778, 3.763, 19.44], [1.689, 1.268, 22.344], [9.072, 8.408, 15.47], [5.189, 7.89, 23.83], [3.44, 3.93, 23.447], [9.092, 0.36, 16.37], [5.191, 1.267, 22.344], [0.352, 6.847, 18.183], [0.349, 3.992, 17.928], [5.363, 1.414, 16.661], [3.438, 2.679, 21.86], [9.069, 0.119, 18.505], [6.428, 5.431, 15.838], [1.693, 5.078, 23.881], [3.439, 0.152, 22.058], [8.689, 6.523, 22.361], [1.689, 2.637, 23.815], [1.684, 4.006, 20.057], [1.806, 5.297, 18.444], [8.69, 10.334, 23.878], [10.44, 5.407, 22.068], [6.862, 7.824, 19.602], [10.438, 9.187, 23.456], [5.006, 5.261, 17.47], [6.235, 4.117, 18.535], [5.19, 2.636, 23.816], [10.432, 2.682, 21.863], [7.336, 1.402, 15.955], [5.19, 5.076, 23.88], [10.225, 7.806, 19.767], [10.43, 7.934, 21.875], [8.687, 7.891, 23.836], [2.753, 0.557, 12.289], [6.938, 2.68, 21.861], [6.387, 6.953, 17.84], [8.689, 1.27, 22.346], [4.813, 10.286, 17.966], [5.192, 6.519, 22.358], [6.941, 3.929, 23.449], [7.483, 1.424, 18.058], [1.705, 5.908, 16.318], [4.246, 3.906, 15.893], [10.496, 7.24, 16.218], [3.44, 9.186, 23.453], [6.942, 5.406, 22.066], [1.691, 10.332, 23.875], [0.082, 2.81, 19.609], [5.188, 10.332, 23.876], [1.687, 7.891, 23.828], [8.691, 5.078, 23.882], [7.075, 2.673, 19.613], [3.353, 2.582, 19.694], [6.94, 9.185, 23.456], [0.169, 9.662, 19.525], [1.69, 6.52, 22.358], [6.94, 0.152, 22.061], [3.437, 7.93, 21.873], [8.581, 8.636, 18.614], [2.784, 6.85, 14.739], [6.095, 9.588, 19.317], [4.189, 9.37, 16.237], [10.165, 2.091, 11.927], [2.701, 1.359, 15.297], [1.0, 9.316, 16.684], [8.578, 6.763, 20.292], [6.284, 2.812, 14.66], [4.298, 6.523, 15.721], [8.956, 4.374, 17.538], [8.394, 8.069, 12.877], [2.804, 5.059, 13.442], [8.941, 5.998, 16.445], [4.374, 2.258, 14.902], [6.659, 0.536, 12.618], [3.302, 1.066, 18.333], [4.97, 0.142, 10.767], [1.84, 10.427, 19.005], [9.066, 3.822, 13.387], [0.067, 2.052, 14.628], [0.624, 0.503, 15.797], [7.542, 4.632, 14.437], [0.259, 1.268, 18.047], [6.284, 4.8, 12.682]]}, "structure_after_r2SCAN": {"cell_angstrom": [10.5, 10.5, 29.0], "elements": "O Si Si Si O O O Si O O O Si Si O Si O Si Si Si O Si O O Si O O O Si Si O O O O O Si O O Si O O Si O O O O Si O O Si O O O O Si O Si O O O Si Si O O Si O O O O O O O O O O O O O O O Hf O O O Hf O O O Hf O O Hf O Hf O O O O Hf O O O Hf O O Hf O O Hf Hf Hf O O O Hf O Hf O O O O O Hf Hf Hf Hf O O O Hf Hf O O Hf O O O Hf Hf Hf O Hf O O O U O O O O O O O O Mg Mg O O U Mg O O Mg O O U U O O", "tags": "001111000001101110010001101001100011101001111100110101001111100011011110122121111112121212212111211222211221211221212212121221111222122211212221111111111111111111111111", "positions_angstrom": [[3.377, 3.662, 5.796], [4.443, 4.417, 6.779], [7.185, 6.643, 8.945], [1.9, 9.787, 12.831], [6.54, 5.927, 10.244], [9.663, 7.202, 11.791], [4.053, 10.207, 8.244], [3.452, 9.07, 7.241], [10.32, 10.194, 5.609], [0.429, 7.787, 6.892], [9.6, 4.135, 7.107], [5.271, 9.873, 15.067], [5.3, 0.224, 9.161], [0.727, 4.237, 5.152], [4.733, 2.904, 9.306], [0.801, 10.444, 13.844], [3.348, 8.082, 19.497], [1.226, 7.245, 8.241], [0.24, 4.218, 8.226], [1.779, 7.44, 19.902], [5.361, 7.169, 6.724], [0.87, 9.965, 8.064], [9.397, 2.346, 5.118], [0.589, 7.49, 11.224], [0.786, 1.434, 9.801], [4.699, 8.564, 6.337], [7.729, 9.524, 11.552], [9.644, 3.925, 5.52], [10.428, 0.563, 8.739], [5.88, 8.546, 14.385], [9.176, 10.336, 9.461], [4.219, 6.012, 6.657], [7.773, 5.666, 7.751], [6.551, 6.678, 5.732], [0.42, 2.748, 10.675], [5.566, 1.717, 8.587], [10.163, 3.752, 9.647], [0.819, 9.331, 6.564], [4.221, 2.43, 12.546], [2.749, 7.837, 8.079], [1.814, 3.294, 5.998], [8.183, 7.828, 9.421], [0.745, 7.486, 14.079], [2.985, 8.857, 13.609], [7.964, 1.453, 13.528], [2.52, 4.916, 11.789], [6.019, 4.172, 6.387], [0.948, 5.666, 8.337], [7.969, 9.361, 9.943], [6.638, 9.87, 9.135], [9.992, 1.498, 7.486], [3.393, 7.126, 18.092], [1.41, 1.772, 5.588], [3.771, 1.37, 11.412], [2.364, 9.515, 6.113], [7.235, 5.285, 6.242], [1.712, 6.34, 11.719], [1.624, 3.635, 11.323], [0.631, 7.727, 9.632], [9.156, 2.489, 13.155], [5.528, 4.979, 11.08], [4.112, 3.984, 8.304], [5.928, 7.349, 8.252], [10.37, 1.303, 5.904], [5.295, 0.578, 13.973], [3.371, 4.61, 18.097], [1.483, 3.366, 7.596], [1.162, 8.935, 11.711], [6.55, 10.204, 16.123], [5.761, 3.514, 10.399], [3.468, 2.194, 10.052], [8.346, 4.826, 5.125], [8.073, 3.693, 15.773], [3.309, 5.956, 21.764], [10.308, 0.705, 21.761], [8.662, 1.829, 19.887], [6.808, 8.484, 21.574], [4.889, 7.546, 19.961], [7.742, 6.845, 13.822], [7.239, 7.92, 15.748], [5.065, 2.315, 19.833], [1.533, 1.992, 19.968], [3.896, 5.182, 10.944], [10.309, 4.482, 23.15], [3.247, 9.616, 18.952], [8.557, 3.188, 23.522], [8.636, 4.279, 19.113], [1.559, 1.819, 22.044], [8.934, 8.806, 14.962], [5.058, 8.441, 23.53], [3.309, 4.481, 23.147], [8.95, 0.799, 16.105], [5.06, 1.818, 22.044], [0.222, 7.33, 17.912], [0.26, 4.49, 17.652], [5.106, 1.878, 16.283], [3.307, 3.23, 21.561], [8.886, 0.615, 18.236], [6.303, 5.908, 15.69], [1.562, 5.629, 23.581], [3.309, 0.703, 21.758], [8.559, 7.074, 22.061], [1.558, 3.188, 23.515], [1.524, 4.544, 19.825], [1.676, 5.822, 18.25], [8.559, 10.885, 23.578], [10.31, 5.958, 21.769], [6.744, 8.361, 19.32], [10.308, 9.738, 23.157], [4.878, 5.831, 17.281], [6.059, 4.67, 18.349], [5.059, 3.187, 23.516], [10.301, 3.234, 21.563], [7.097, 1.786, 15.671], [5.059, 5.628, 23.58], [10.099, 8.336, 19.467], [10.3, 8.485, 21.575], [8.556, 8.442, 23.536], [2.586, 0.509, 12.016], [6.807, 3.232, 21.562], [6.209, 7.53, 17.554], [8.558, 1.821, 22.047], [4.666, 10.848, 17.76], [5.061, 7.07, 22.058], [6.81, 4.48, 23.149], [7.276, 1.93, 17.745], [1.594, 6.38, 16.096], [4.14, 4.396, 15.741], [10.376, 7.788, 15.954], [3.309, 9.737, 23.153], [6.811, 5.957, 21.766], [1.56, 10.884, 23.575], [-0.064, 3.334, 19.335], [5.058, 10.883, 23.576], [1.556, 8.442, 23.528], [8.561, 5.63, 23.582], [6.934, 3.191, 19.332], [3.213, 3.108, 19.418], [6.809, 9.736, 23.156], [-0.008, 10.204, 19.245], [1.559, 7.071, 22.058], [6.81, 0.703, 21.761], [3.306, 8.481, 21.573], [8.47, 9.117, 18.223], [2.562, 6.87, 14.367], [6.071, 10.148, 19.013], [4.052, 9.824, 16.128], [9.926, 2.146, 11.79], [2.372, 1.889, 15.152], [0.766, 9.772, 16.476], [8.452, 7.317, 19.986], [6.11, 3.164, 14.355], [4.058, 6.957, 15.42], [8.882, 4.875, 17.23], [8.674, 8.342, 12.92], [2.868, 4.762, 13.384], [8.826, 6.545, 16.222], [4.083, 2.851, 14.612], [6.58, 0.372, 12.463], [3.144, 1.606, 18.061], [5.037, 0.395, 10.859], [1.698, 10.943, 18.745], [8.627, 4.018, 12.964], [-0.247, 2.498, 14.384], [0.452, 1.026, 15.601], [7.314, 4.986, 14.221], [0.092, 1.77, 17.734], [5.888, 5.121, 12.631]]}, "run_times": ["melt and quench of 2 cells with the learned potential PET-MAD, 64 runs (168 atoms): 2,465 to 4,937 s each on 4 vCPUs (AMD EPYC, Intel Xeon).", "r²SCAN relaxation, 128 runs (168 atoms): 427 to 2,432 s each on 16 vCPUs (AMD EPYC, Intel Xeon).", "HSE06 single point, 4 runs (168 atoms): 837 to 1,033 s each on 16 vCPUs (AMD EPYC)."]}